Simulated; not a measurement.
{"reaction": "TiMeCl3 → TiCl3 + Me", "what": "Loss of Me from trichloro(methyl)titanium as a radical, in the gas", "ligands": {"Me": "methyl"}, "about": "Each species is calculated as one uncharged molecule in vacuum, in its lowest form found, whatever its form in a real solid, liquid or vapour. Molecules are chosen to fill series, and some have never been made.", "series": ["Loss of Me from MMeCl3 as a radical, in the gas", "Loss of X from TiCl3X as a radical, in the gas", "Loss of Me from TiMeZ3 as a radical, in the gas"], "method": {"program": "The DFT code, in Gaussian basis sets, with all electrons and scalar relativity (X2C).", "structures": "Shapes, conformers and spins were searched with the learned potential OrbMol-v2. The lowest few of each spin were then relaxed in PBE0-D3(BJ), which also gave the harmonic vibrations. That used x2c-TZVPPall on C and H, and the energies' basis on other atoms.", "energies": "Single points on those structures, each with a search for lower electronic states, in x2c-TZVPPall (quadruple zeta from K on) with added diffuse functions, and with no counterpoise correction. Open shells are unrestricted, and so is a singlet where that lowers it. Each species has the spin that is lowest in ωB97M-V, which is the main method. ωB97M(2) is a double hybrid. Its second-order term can fail badly for a partly filled d shell, above all in the first row.", "CCSD(T)": "On restricted Hartree–Fock orbitals, in x2c-TZVPPall, plus MP2's change on going to x2c-QZVPPall with added diffuse functions. Hf to Hg instead have cc-pwCVTZ-PP and cc-pwCVQZ-PP, with core potentials. The valence is correlated, with any shells just under it, and the rest is frozen. It isn't extrapolated to a complete basis.", "thermal_terms": "An ideal gas at 1 bar, of rigid rotors with PBE0-D3(BJ)'s unscaled harmonic vibrations. The entropy of modes under about 100 cm⁻¹ is damped by Grimme's formula. Only one conformer counts, so entropies and free energies of floppy molecules are rough. All the methods share these terms, and the spin–orbit shift.", "charges_and_bond_orders": "Intrinsic charges and spin populations come from the DFT code's own form of intrinsic atomic orbitals, and bond orders are Wiberg–Mayer indices in similar orbitals.", "spin_orbit_coupling": "Only degenerate radicals' first-order lowering is counted, from their PBE0 orbitals, or for a free atom from the DFT code's built-in PBE atom."}, "check_against_measurements": "On 30 measured transition metals' bond enthalpies (nearly all to F, Cl or methyl, and none of them to Zr or Hf), ωB97M-V is off by a mean of 18 kJ/mol (4.8%), and passes the marks that were set beforehand. Its changes between like molecules are 23% off, and 47 of the 49 clear ones have the right sign. The other methods' mean errors are PBE0-D3(BJ) 3.7%, r²SCAN-D4 6.2%, ωB97M(2) 5.3%, CCSD(T) 3.8% on 25. CCSD(T)'s leaves out 1 case with a free Cu atom or opposed spins, withheld by a rule made after this check showed that such values can be far off.", "check_of_the_search": "Of 139 random reactions that were searched again, with 2.5 times the effort and other random starts, 0 of 263 species and 2 of 32 saddles came out over 4 kJ/mol lower. The largest fall in a barrier was 41 kJ/mol (13%). The reaction enthalpies moved by a mean of 0.1 kJ/mol (0.04%). That leaves out 1 whose repeat hadn't ended.", "products_less_reactants": {"enthalpy_at_298_K_kJ_per_mol": {"ωB97M-V": 207.8, "PBE0-D3(BJ)": 213.1, "r²SCAN-D4": 226.3, "ωB97M(2)": 224.2, "CCSD(T)": 226.5}, "agreement": "The 5 values agree on its sign. They span 19 kJ/mol, or 9% of ωB97M-V's.", "its_parts_kJ_per_mol": {"ωB97M-V electronic energy": 217.7, "spin–orbit shift": 0.0, "PBE0-D3(BJ) zero-point energy": -14.1, "heating to 298 K": 4.2}, "PBE0-D3(BJ)_entropy_at_298_K_J_per_mol_K": 154, "ωB97M-V_Gibbs_energy_at_1_bar_kJ_per_mol": {"298 K": 162, "500 K": 131, "700 K": 101}, "D3(BJ)_dispersion's_part_of_PBE0's_value_kJ_per_mol": 10.0}, "the_broken_bond_in_PBE0-D3(BJ)": {"ligand": "Me", "distances_Å": {"Ti–C": 2.021}, "bond_order": 0.97, "relaxed_force_constant_N_per_m": 216, "ligand's_intrinsic_charge_e": -0.23, "ligand's_Bader_charge_e": -0.33, "electronic_energy_to_part_the_unrelaxed_fragments_kJ_per_mol": 265, "their_relaxation_afterwards_kJ_per_mol": {"the rest": -16, "the ligand": -26}}, "ceilings_on_the_rate": {"method": "A rough ceiling, as no path was searched: the equilibrium constant, times the rate at which the two products would rejoin if every collision of hard spheres 5 Å across did so, and at most kT/h. A barrier to rejoining, a change of spin or the need to line up makes the real rate lower, perhaps by powers of ten. It's the forward rate alone, in the high-pressure limit, so a small molecule at a reactor's pressure can be far slower, and a surface far faster. The rates aren't checked against measurements, and an error of 10 kJ/mol changes one 8-fold at 300 °C. The methods share their entropies, whose error can be tenfold too, and isn't in the spread.", "200 °C": {"log10_of_the_rate_per_s": {"ωB97M-V": -4.9, "PBE0-D3(BJ)": -5.5, "r²SCAN-D4": -6.9, "ωB97M(2)": -6.7, "CCSD(T)": -7.0}, "spread_across_methods_in_powers_of_ten": 2.1, "in_ωB97M-V": {"set_by": "the products' parting", "ΔH_kJ_per_mol": 207, "log10_of_the_prefactor_of_exp(−ΔH/RT)_per_s": 18.0}}, "300 °C": {"log10_of_the_rate_per_s": {"ωB97M-V": -1.0, "PBE0-D3(BJ)": -1.4, "r²SCAN-D4": -2.7, "ωB97M(2)": -2.5, "CCSD(T)": -2.7}, "spread_across_methods_in_powers_of_ten": 1.7, "in_ωB97M-V": {"set_by": "the products' parting", "ΔH_kJ_per_mol": 206, "log10_of_the_prefactor_of_exp(−ΔH/RT)_per_s": 17.8}}, "400 °C": {"log10_of_the_rate_per_s": {"ωB97M-V": 1.8, "PBE0-D3(BJ)": 1.4, "r²SCAN-D4": 0.3, "ωB97M(2)": 0.5, "CCSD(T)": 0.3}, "spread_across_methods_in_powers_of_ten": 1.5, "in_ωB97M-V": {"set_by": "the products' parting", "ΔH_kJ_per_mol": 205, "log10_of_the_prefactor_of_exp(−ΔH/RT)_per_s": 17.7}}}, "species": [{"species": "TiMeCl3", "name": "trichloro(methyl)titanium", "formula": "CH3Cl3Ti", "spin": "singlet", "starts_relaxed": {"by the learned potential": 16, "by DFT, until clearly higher": 3}, "in_PBE0-D3(BJ)": {"bonds_to_the_centre": [{"ligand": "Me", "count": 1, "distances_Å": {"Ti–C": 2.021}, "bond_order": 0.97, "relaxed_force_constant_N_per_m": 216, "ligand's_intrinsic_charge_e": -0.23}, {"ligand": "Cl", "count": 3, "distances_Å": {"Ti–Cl": 2.178}, "bond_order": 1.03, "relaxed_force_constant_N_per_m": 253, "ligand's_intrinsic_charge_e": -0.34}], "angles_degrees": {"C–Ti–Cl": [105], "Cl–Ti–Cl": [113, 114]}, "centre's_charge_e": {"intrinsic": 1.25, "Bader": 2.01}, "dipole_moment_D": 1.54, "highest_filled_level_eV": -8.95, "orbital_gap_eV": 5.88, "zero_point_energy_kJ_per_mol": 102.2, "entropy_at_298_K_J_per_mol_K": 374, "strongest_harmonic_infrared_bands_[cm⁻¹,km/mol]": [[396, 15], [469, 135], [564, 241], [1151, 5], [1397, 19]], "atoms_Å": "Ti 0.000 0.000 0.000; C -1.202 0.603 1.508; H -1.752 -0.263 1.884; H -1.895 1.353 1.119; H -0.582 1.032 2.299; Cl 1.023 1.805 -0.662; Cl 1.328 -1.476 0.893; Cl -1.348 -0.836 -1.492"}}, {"species": "TiCl3", "name": "titanium trichloride", "formula": "Cl3Ti", "spin": "doublet", "⟨S²⟩_in_ωB97M-V": 0.753, "starts_relaxed": {"by the learned potential": 16, "by DFT, until clearly higher": 5}, "in_PBE0-D3(BJ)": {"bonds_to_the_centre": [{"ligand": "Cl", "count": 3, "distances_Å": {"Ti–Cl": 2.19}, "bond_order": 0.99, "relaxed_force_constant_N_per_m": 248, "ligand's_intrinsic_charge_e": -0.4}], "angles_degrees": {"Cl–Ti–Cl": [120]}, "centre's_charge_e": {"intrinsic": 1.18, "Bader": 1.81}, "centre's_intrinsic_spin_population": 1.08, "dipole_moment_D": 0.0, "highest_filled_level_eV": -7.67, "orbital_gap_eV": 4.49, "zero_point_energy_kJ_per_mol": 9.9, "entropy_at_298_K_J_per_mol_K": 333, "strongest_harmonic_infrared_bands_[cm⁻¹,km/mol]": [[503, 340]], "atoms_Å": "Ti 0.000 0.000 0.000; Cl 0.498 -2.129 0.122; Cl -1.982 0.623 -0.694; Cl 1.484 1.506 0.572"}}, {"species": "Me", "name": "methyl radical", "formula": "CH3", "smiles": "[CH3]", "spin": "doublet", "⟨S²⟩_in_ωB97M-V": 0.753}], "run_times": ["search over shapes, conformers and spins, with the learned potential OrbMol-v2, 3 runs (4 to 8 atoms): 14 to 28 s each on 4 vCPUs (AMD EPYC).", "PBE0-D3(BJ) relaxations and vibrations, in the DFT code, 3 runs (4 to 8 atoms): 14 to 479 s each on 4 vCPUs (AMD EPYC, Intel Xeon).", "single points in four functionals, with PBE0's charges and bond orders, in the DFT code, 3 runs (4 to 8 atoms): 15 to 185 s each on 4 vCPUs (AMD EPYC).", "CCSD(T) in a triple-zeta basis, and MP2 in a quadruple-zeta one, in the DFT code (8 atoms): 42 s on 16 vCPUs (AMD EPYC).", "CCSD(T) in a triple-zeta basis, and MP2 in a quadruple-zeta one, in the DFT code (4 atoms): 104 s on 8 vCPUs (AMD EPYC).", "CCSD(T) in a triple-zeta basis, and MP2 in a quadruple-zeta one, in the DFT code (4 atoms): 4 s on 4 vCPUs (AMD EPYC).", "PBE0-D3(BJ) single points of the two unrelaxed fragments, in the DFT code (4 atoms): 14 s on 4 vCPUs (AMD EPYC)."]}